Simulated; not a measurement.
{"formula": "C5H12CdCl3N", "space_group": "Cc", "property": "band gap", "method": {"name": "HSE06, without phonons or spin–orbit coupling, but for the values that name the coupling", "program": "dft", "known_error": "In our tests on ten ionic halides to which it gave 4 to 6 eV, HSE06 was 1.1 to 2.6 eV narrower than the measured band gap."}, "caution": "The crystal's structure or ground state is in some doubt; see the notes after the results.", "structure": {"cell": {"a": 7.342, "b": 18.933, "c": 6.63, "beta": 94.51}, "sites": [["N", "4a", 0, 0.0873, 0.0084], ["H", "4a", 0.0281, 0.2566, 0.4326], ["H", "4a", 0.0224, 0.0749, 0.8616], ["H", "4a", 0.1267, 0.0885, 0.0869], ["H", "4a", 0.1496, 0.1931, 0.8883], ["H", "4a", 0.172, 0.1933, 0.3306], ["H", "4a", 0.1912, 0.2957, 0.0993], ["H", "4a", 0.2576, 0.2939, 0.746], ["H", "4a", 0.273, 0.3501, 0.4343], ["H", "4a", 0.3742, 0.3696, 0.8378], ["H", "4a", 0.4239, 0.453, 0.5634], ["H", "4a", 0.4531, 0.2599, 0.2988], ["H", "4a", 0.4552, 0.1899, 0.5999], ["Cd", "4a", 0.4639, -0.0003, 0.3587], ["C", "4a", 0.0218, 0.2159, 0.9333], ["C", "4a", 0.0478, 0.2248, 0.2987], ["C", "4a", 0.0603, 0.269, 0.1072], ["C", "4a", 0.3848, 0.3234, 0.7407], ["C", "4a", 0.4045, 0.3428, 0.5196], ["Cl", "4a", 0.2197, 0.4564, 0.1298], ["Cl", "4a", 0.2238, 0.0587, 0.5888], ["Cl", "4a", 0.4414, 0.1079, 0.1099]], "relaxed_in": "r²SCAN+rVV10", "starting_structure": "a measured one from the Crystallography Open Database"}, "values": {"band_gap_eV": 5.65, "gap_type": "direct", "valence_top_at": "Γ", "conduction_bottom_at": "Γ", "least_direct_gap_eV": 5.65, "band_gap_with_spin_orbit_eV": 5.65}, "ground_state": {"method": "r²SCAN+rVV10", "program": "dft", "energy_above_hull_meV_per_atom": 54, "band_gap_eV": 4.83, "magnetic_order": "none"}, "notes_on_the_results": {"notes": ["Spin–orbit coupling doesn't change the gap in r²SCAN on this structure, and so is taken not to change HSE06's.", "The remaining notes are on the crystal's structure and ground state.", "Its volume ends 7% smaller than in the measured structure from which it began. The calculation leaves out thermal and zero-point expansion.", "Learned potentials relaxed some other structures of this formula and put them higher, and DFT didn't calculate them, so one may still be lower."]}, "run_times": {"this_property": ["HSE06 single point with band energies (44 atoms, 12 k-points, bands at 5 k-points): 55 s on 16 vCPUs (AMD EPYC).", "r²SCAN single point (44 atoms, 24 k-points): 24 s on 4 vCPUs (AMD EPYC).", "r²SCAN single point (44 atoms, 90 k-points): 21 s on 16 vCPUs (AMD EPYC).", "r²SCAN single point with band energies, 2 runs (44 atoms, 24 k-points): 11 s (bands at 5 k-points) and 30 s (bands at 80 k-points) on 16 vCPUs (AMD EPYC).", "r²SCAN+SOC single point with band energies (44 atoms, 24 k-points, with a search for the band edges over many further k-points): 3.2 min on 16 vCPUs (AMD EPYC).", "Together these used 85 vCPU-minutes.", "Of these, the runs added for a study of the band edges with spin–orbit coupling (methods run: r²SCAN, r²SCAN+SOC) used 70 vCPU-minutes.", "A calculation may also rest on runs that weren't added for it."]}}